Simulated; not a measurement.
{"subject": "A step of wet etching: the Si–H bond of SiH(NH₂)₂–H, attacked in water by H₂O₂, as an oxidant, with 3 further water molecules", "context": "The cluster is a free molecule that stands for one site of hydrogen-rich nitride or polysilazane, with no lattice to hold it. The etchant is met in peroxide baths. Clusters and etchants are crossed systematically, so this needn't be a workable etch, and one step's rate isn't a film's etch rate.", "cluster_smiles": "N[SiH:1](N)[H:2]", "etchant_smiles": "[OH:3][OH:4]", "numbered_atoms": "1 is the centre, 2 leaves it, and 3 or an atom like it attacks, and parts from 4. Protons on N, O, S and halogens are free to move, so the names are of the starting forms.", "total_charge": 0, "method": {"search": "A learned potential (OrbMol-v2), with a correction for the solvent that we fitted to DFT, searched at random for the complexes, intermediates and saddles, with protons passing directly or by way of the other molecules. It kept only paths on which the named etchant breaks the named bond, though a water may bind the centre too, and which leave the cluster's other bonds whole. So an attack by another of the molecules, on another bond or on a capping group may be faster. Most of that search ran on a quicker network that we taught to copy the potential, which then refined the lowest. All structures are closed shells, so no path by way of radicals, or of the solid's own electrons and holes, was searched.", "structures_and_vibrations": "B3LYP-D4 in PySCF, in a C-PCM continuum of water with SMD's radii (but at least 2 Å for metals), then converged the lowest candidates, followed each saddle downhill to both its ends by relaxations in short steps, and gave the vibrations, by differences of its forces. Its basis is def2-SVP on H to F, and def2-TZVP on heavier atoms without the main groups' f functions, with diffuse functions on N, chalcogens and halogens. Every structure, vibration and energy here is from DFT or beyond. ", "energies": "Final energies are single points by PySCF, in the def2-TZVPD basis with density fitting, in SMD's continuum of water at 25 °C, with SMD18's radii for Br and I and at least 2 Å for each metal. Elements past Kr have def2's scalar-relativistic core potentials, and there is no other relativity, no spin–orbit coupling and no counterpoise correction. The second continuum is C-PCM, with 1.2 times the van der Waals radii (1.32 Å for H, and at least 2.4 Å for metals) and no surface tensions. The values in a vacuum are on the same structures. There most ions with two or more negative charges don't bind their last electrons, which only the basis holds in. CCSD(T) is a composite estimate of its basis limit in a vacuum, with ωB97M-V's solvation energy added: Hartree–Fock in quadruple zeta, MP2's correlation extrapolated from triple and quadruple zeta (both by PySCF), and Psi4's DLPNO-CCSD(T) less its local MP2 in triple zeta, with its normal cut-offs, but for a tight one on pairs and looser ones on triples. The bases are jun-cc-pV(n+d)Z for H, B to F and Al to Cl, cc-pwCVnZ for the d block, and aug-cc-pwCVnZ less its highest diffuse shell for the heavier p block, with core potentials from Cu on. The d block's outer cores and the heavier p block's d shells are correlated, and other cores are frozen. On 14 small reactions of ours, the local approximation was 0.014 eV (0.6% of their mean size) from canonical CCSD(T) on average, and at most 0.04 eV (3%), and bound every complex a little too weakly.", "charges_and_bond_orders": "Charges, Wiberg's bond orders (both in intrinsic atomic orbitals) and frontier levels are ωB97M-V's in SMD. Atoms are numbered by their lines in that point's own structure, and angles are in degrees.", "free_energies": "A free energy adds to each method's energy the zero-point and thermal terms of a rigid rotor and harmonic oscillator, with Grimme's free-rotor entropy for soft modes, at 1 mol/L. Each state is the lowest arrangement that was found for it, with no symmetry number or entropy of conformers, so values are for one bond. Changes of conformer and of hydrogen bonds, the moves of protons away from an intermediate's centre or within the reactants' and products' complexes, and a metal's uptake of water are all taken to be fast.", "barriers_and_rates": "The barrier is the largest rise in free energy along the path, from the separate reactants, their complex, or any intermediate that is reached before that rise's top. B3LYP-D4, with estimated thermal terms, judges which minima off the path are so reached. But where such a minimum seemed deep enough to raise the barrier, and its way in lay within about 30 kJ/mol of that top, ωB97M-V at 25 °C settles it for all methods. Every method's barrier is along the path that is lowest by ωB97M-V, which needn't be its own lowest. Rates are Eyring's, with no tunnelling or recrossing. The continuum is that of pure water at 25 °C at every temperature, which is a rough stand-in for a hot or concentrated bath, and its own entropy is counted in the energy. Bringing molecules together costs a gas's entropy here, so a barrier from the separate reactants probably grows too fast with temperature, by roughly 15 kJ/mol in 100 K, and these rates give no reliable activation energy."}, "known_errors": "These calculations missed their check against measurements, in every method. On 31 measured rates of molecules in water, ωB97M-V's barriers are 13 kJ/mol (17%) off on average, which is over a hundredfold in rate. It orders 49 of 53 clearly different pairs of molecules' rates rightly, but its differences are about as far off as the measured ones are large. Against 19 etch rates of Si, Ge and their compounds, each taken as one site's barrier, it's 27 kJ/mol (30%) off, and orders only 16 of 21 clear pairs rightly, so it doesn't predict selectivities. Its 22 activation energies are 30 kJ/mol (51%) too low on average. No molecule tested an oxidation, fluoride's attack on Si, or any bond of Si or Ge but Si–O, and nothing tested HfO₂, ZrO₂, a low-k film or any III–V compound but AlN. For Si–Si and Si–H bonds, ωB97M-V's barriers are 4 kJ/mol (5%) off on average against five etch rates of silicon, in baths with no oxidant. In our oxidations by peroxides, ωB97M-V is on average 14 kJ/mol (about 12% of the barrier) above CCSD(T) at 100 highest saddles whose O–O is over 1.7 Å, by up to 49, but on average level with it at 292 shorter ones. So a barrier with a long O–O is probably too high, and its choice between two mechanisms with unlike O–O lengths is unreliable. The products' complex is the lowest oxidised form that was found, which may lie further steps beyond the last saddle. In our own tests, three new searches in place of the one, with an earlier and less thorough way of following them up, moved 102 barriers by 4 kJ/mol (6%) on average, 13 of them by over 10, and by at most 26. Converging and vibrating the structures again in a triple-zeta basis on every atom moved 21 smaller cases' barriers by 1.2 kJ/mol (1.4%) on average, and by at most 4. The forces leave out the grid's response. Adding it, on a finer grid, moved 34 structures' free energies by 0.3 kJ/mol on average (0.4% of a typical barrier), and by at most 3.", "separate_reactants": {"about": "The zero of every level is the cluster alone at 1 mol/L, and the etchant together with its waters at 1 mol/L, each in the continuum.", "cluster": {"centre": "Si2", "centre's_charge": 1.24, "centre's_neighbours": [{"atoms": "Si2–H6", "group": "H, which leaves", "length_ang": 1.483, "bond_order": 0.9, "charge": -0.2}, {"atoms": "Si2–N1", "group": "NH₂", "length_ang": 1.726, "bond_order": 0.84, "charge": -1.06, "hydrogen_bonds_accepted": 0, "angle_from_the_leaving_atom": 106}, {"atoms": "Si2–N3", "group": "NH₂", "length_ang": 1.726, "bond_order": 0.84, "charge": -1.06, "hydrogen_bonds_accepted": 0, "angle_from_the_leaving_atom": 106}, {"atoms": "Si2–H7", "group": "H", "length_ang": 1.483, "bond_order": 0.9, "charge": -0.2, "angle_from_the_leaving_atom": 113}], "highest_filled_eV": -9.402, "lowest_empty_eV": 1.186}, "etchant_with_its_waters": {"molecules": "H₂O₂ + 3 H₂O", "highest_filled_eV": -10.452}}, "mechanism": "oxidation in several steps", "lowest_path_found": [{"point": "the reactants' complex", "molecules": "SiH₆N₂ + H₂O₂ + 3 H₂O", "free_energy_at_25_C_kJ_per_mol": {"ωB97M-V": 21.1, "PBE0-D3(BJ)": 12.4, "r²SCAN-D4": 10.4, "LC-ωPBE-D3(BJ)": 20.5, "CCSD(T)": 23.9, "ωB97M-V in C-PCM": 22.5}, "energy_without_thermal_terms_by_ωB97M-V_kJ_per_mol": -37.4, "centre": "Si2", "centre's_charge": 1.27, "centre's_neighbours": [{"atoms": "Si2–H4", "group": "H, which leaves", "length_ang": 1.484, "bond_order": 0.89, "charge": -0.19}, {"atoms": "Si2–N1", "group": "NH₂", "length_ang": 1.742, "bond_order": 0.79, "charge": -1.0, "hydrogen_bonds_accepted": 1, "angle_from_the_leaving_atom": 115}, {"atoms": "Si2–N3", "group": "NH₂", "length_ang": 1.732, "bond_order": 0.81, "charge": -1.01, "hydrogen_bonds_accepted": 1, "angle_from_the_leaving_atom": 106}, {"atoms": "Si2–H12", "group": "H", "length_ang": 1.485, "bond_order": 0.88, "charge": -0.19, "angle_from_the_leaving_atom": 109}]}, {"point": "saddle 1", "what": "Between the two ends of its descents, Si2–O7 forms, H10 moves from O9 to N1 and H22 moves from O5 to O9.", "unstable_mode_per_cm": "525i", "that_mode_mostly_changes": ["O9–H10", "N1–H10"], "free_energy_at_25_C_kJ_per_mol": {"ωB97M-V": 66.7, "PBE0-D3(BJ)": 54.6, "r²SCAN-D4": 45.6, "LC-ωPBE-D3(BJ)": 61.2, "CCSD(T)": 76.6, "ωB97M-V in C-PCM": 69.6}, "energy_without_thermal_terms_by_ωB97M-V_kJ_per_mol": 10.5, "centre": "Si2", "centre's_charge": 1.24, "centre's_neighbours": [{"atoms": "Si2–H4", "group": "H, which leaves", "length_ang": 1.47, "bond_order": 0.89, "charge": -0.18}, {"atoms": "Si2–N1", "group": "NH₃", "length_ang": 1.843, "bond_order": 0.61, "charge": -0.85, "hydrogen_bonds_accepted": 0, "angle_from_the_leaving_atom": 97}, {"atoms": "Si2–N3", "group": "NH₂", "length_ang": 1.739, "bond_order": 0.81, "charge": -1.0, "hydrogen_bonds_accepted": 1, "angle_from_the_leaving_atom": 119}, {"atoms": "Si2–O7", "group": "OH₂", "length_ang": 2.357, "bond_order": 0.19, "charge": -0.75, "hydrogen_bonds_accepted": 0, "angle_from_the_leaving_atom": 78}, {"atoms": "Si2–H12", "group": "H", "length_ang": 1.476, "bond_order": 0.89, "charge": -0.18, "angle_from_the_leaving_atom": 115}], "other_changing_bonds": [{"atoms": "N1–H10", "length_ang": 1.185, "bond_order": 0.55}, {"atoms": "O5–H22", "length_ang": 1.063, "bond_order": 0.6}, {"atoms": "O9–H10", "length_ang": 1.359, "bond_order": 0.31}, {"atoms": "O9–H22", "length_ang": 1.447, "bond_order": 0.26}]}, {"point": "intermediate 1", "what": "an adduct", "molecules": "SiH₉N₂O⁺ + HO₂⁻ + 2 H₂O", "free_energy_at_25_C_kJ_per_mol": {"ωB97M-V": 51.8, "PBE0-D3(BJ)": 42.3, "r²SCAN-D4": 32.0, "LC-ωPBE-D3(BJ)": 46.1, "CCSD(T)": 61.2, "ωB97M-V in C-PCM": 59.3}, "energy_without_thermal_terms_by_ωB97M-V_kJ_per_mol": -14.4, "centre": "Si2", "centre's_charge": 1.25, "centre's_neighbours": [{"atoms": "Si2–H4", "group": "H, which leaves", "length_ang": 1.475, "bond_order": 0.87, "charge": -0.2}, {"atoms": "Si2–N1", "group": "NH₃", "length_ang": 1.951, "bond_order": 0.48, "charge": -0.77, "hydrogen_bonds_accepted": 0, "angle_from_the_leaving_atom": 89}, {"atoms": "Si2–N3", "group": "NH₂", "length_ang": 1.737, "bond_order": 0.8, "charge": -1.0, "hydrogen_bonds_accepted": 1, "angle_from_the_leaving_atom": 122}, {"atoms": "Si2–O7", "group": "OH₂", "length_ang": 1.978, "bond_order": 0.36, "charge": -0.72, "hydrogen_bonds_accepted": 0, "angle_from_the_leaving_atom": 88}, {"atoms": "Si2–H12", "group": "H", "length_ang": 1.478, "bond_order": 0.88, "charge": -0.19, "angle_from_the_leaving_atom": 116}]}, {"point": "saddle 2", "what": "Between the two ends of its descents, H18 moves from O8 to O5 and H19 moves from O7 to O8.", "unstable_mode_per_cm": "298i", "that_mode_mostly_changes": ["O5–H18", "O8–H19", "O8–H18"], "free_energy_at_25_C_kJ_per_mol": {"ωB97M-V": 47.2, "PBE0-D3(BJ)": 35.5, "r²SCAN-D4": 23.9, "LC-ωPBE-D3(BJ)": 39.8, "CCSD(T)": 57.3, "ωB97M-V in C-PCM": 52.8}, "energy_without_thermal_terms_by_ωB97M-V_kJ_per_mol": -14.3, "note": "By ωB97M-V, with the thermal terms, it lies under a neighbouring minimum, and so is no barrier from that side.", "centre": "Si2", "centre's_charge": 1.25, "centre's_neighbours": [{"atoms": "Si2–H4", "group": "H, which leaves", "length_ang": 1.477, "bond_order": 0.87, "charge": -0.21}, {"atoms": "Si2–N1", "group": "NH₃", "length_ang": 1.966, "bond_order": 0.47, "charge": -0.77, "hydrogen_bonds_accepted": 0, "angle_from_the_leaving_atom": 88}, {"atoms": "Si2–N3", "group": "NH₂", "length_ang": 1.74, "bond_order": 0.8, "charge": -1.0, "hydrogen_bonds_accepted": 1, "angle_from_the_leaving_atom": 122}, {"atoms": "Si2–O7", "group": "OH₂", "length_ang": 1.937, "bond_order": 0.39, "charge": -0.74, "hydrogen_bonds_accepted": 0, "angle_from_the_leaving_atom": 89}, {"atoms": "Si2–H12", "group": "H", "length_ang": 1.48, "bond_order": 0.88, "charge": -0.2, "angle_from_the_leaving_atom": 116}], "other_changing_bonds": [{"atoms": "O5–H18", "length_ang": 1.344, "bond_order": 0.32}, {"atoms": "O7–H19", "length_ang": 1.084, "bond_order": 0.56}, {"atoms": "O8–H18", "length_ang": 1.112, "bond_order": 0.54}, {"atoms": "O8–H19", "length_ang": 1.393, "bond_order": 0.28}]}, {"point": "intermediate 2", "what": "an adduct", "molecules": "SiH₈N₂O + H₂O₂ + 2 H₂O", "free_energy_at_25_C_kJ_per_mol": {"ωB97M-V": -8.1, "PBE0-D3(BJ)": -13.0, "r²SCAN-D4": -18.3, "LC-ωPBE-D3(BJ)": -10.2, "CCSD(T)": -4.4, "ωB97M-V in C-PCM": -9.3}, "energy_without_thermal_terms_by_ωB97M-V_kJ_per_mol": -77.4, "centre": "Si2", "centre's_charge": 1.27, "centre's_neighbours": [{"atoms": "Si2–H4", "group": "H, which leaves", "length_ang": 1.483, "bond_order": 0.86, "charge": -0.23}, {"atoms": "Si2–N1", "group": "NH₃", "length_ang": 2.077, "bond_order": 0.39, "charge": -0.77, "hydrogen_bonds_accepted": 0, "angle_from_the_leaving_atom": 83}, {"atoms": "Si2–N3", "group": "NH₂", "length_ang": 1.766, "bond_order": 0.74, "charge": -0.99, "hydrogen_bonds_accepted": 1, "angle_from_the_leaving_atom": 121}, {"atoms": "Si2–O7", "group": "OH", "length_ang": 1.764, "bond_order": 0.57, "charge": -0.91, "hydrogen_bonds_accepted": 1, "angle_from_the_leaving_atom": 90}, {"atoms": "Si2–H12", "group": "H", "length_ang": 1.488, "bond_order": 0.86, "charge": -0.22, "angle_from_the_leaving_atom": 118}]}, {"point": "saddle 3", "what": "Between the two ends of its descents, Si2–O5 forms and H16 moves from O6 to N3.", "unstable_mode_per_cm": "78i", "that_mode_mostly_changes": ["Si2–O5"], "free_energy_at_25_C_kJ_per_mol": {"ωB97M-V": 44.0, "PBE0-D3(BJ)": 40.7, "r²SCAN-D4": 26.8, "LC-ωPBE-D3(BJ)": 42.6, "CCSD(T)": 50.4, "ωB97M-V in C-PCM": 53.0}, "energy_without_thermal_terms_by_ωB97M-V_kJ_per_mol": -33.9, "centre": "Si2", "centre's_charge": 1.26, "centre's_neighbours": [{"atoms": "Si2–H4", "group": "H, which leaves", "length_ang": 1.503, "bond_order": 0.83, "charge": -0.24}, {"atoms": "Si2–N1", "group": "NH₃", "length_ang": 1.962, "bond_order": 0.46, "charge": -0.76, "hydrogen_bonds_accepted": 0, "angle_from_the_leaving_atom": 163}, {"atoms": "Si2–N3", "group": "NH₃", "length_ang": 1.916, "bond_order": 0.53, "charge": -0.79, "hydrogen_bonds_accepted": 0, "angle_from_the_leaving_atom": 89}, {"atoms": "Si2–O5", "group": "OH(O)", "length_ang": 2.749, "bond_order": 0.08, "charge": -0.47, "hydrogen_bonds_accepted": 0, "angle_from_the_leaving_atom": 76}, {"atoms": "Si2–O7", "group": "OH", "length_ang": 1.721, "bond_order": 0.65, "charge": -0.89, "hydrogen_bonds_accepted": 1, "angle_from_the_leaving_atom": 94}, {"atoms": "Si2–H12", "group": "H", "length_ang": 1.487, "bond_order": 0.86, "charge": -0.22, "angle_from_the_leaving_atom": 104}], "other_changing_bonds": [{"atoms": "N3–H16", "length_ang": 1.076, "bond_order": 0.71}]}, {"point": "intermediate 3", "what": "an adduct", "molecules": "SiH₁₀N₂O₃ + 2 H₂O", "free_energy_at_25_C_kJ_per_mol": {"ωB97M-V": 20.7, "PBE0-D3(BJ)": 21.4, "r²SCAN-D4": 7.9, "LC-ωPBE-D3(BJ)": 20.7, "CCSD(T)": 29.4, "ωB97M-V in C-PCM": 31.7}, "energy_without_thermal_terms_by_ωB97M-V_kJ_per_mol": -54.0, "centre": "Si2", "centre's_charge": 1.28, "centre's_neighbours": [{"atoms": "Si2–H4", "group": "H, which leaves", "length_ang": 1.494, "bond_order": 0.78, "charge": -0.26}, {"atoms": "Si2–N1", "group": "NH₃", "length_ang": 2.006, "bond_order": 0.43, "charge": -0.76, "hydrogen_bonds_accepted": 0, "angle_from_the_leaving_atom": 91}, {"atoms": "Si2–N3", "group": "NH₃", "length_ang": 2.005, "bond_order": 0.42, "charge": -0.76, "hydrogen_bonds_accepted": 0, "angle_from_the_leaving_atom": 90}, {"atoms": "Si2–O5", "group": "OH(O)", "length_ang": 2.02, "bond_order": 0.34, "charge": -0.41, "hydrogen_bonds_accepted": 0, "angle_from_the_leaving_atom": 80}, {"atoms": "Si2–O7", "group": "OH", "length_ang": 1.725, "bond_order": 0.62, "charge": -0.96, "hydrogen_bonds_accepted": 0, "angle_from_the_leaving_atom": 95}, {"atoms": "Si2–H12", "group": "H", "length_ang": 1.492, "bond_order": 0.78, "charge": -0.26, "angle_from_the_leaving_atom": 165}]}, {"point": "saddle 4", "what": "Between the two ends of its descents, H16 moves from O9 to O6, H17 moves from O8 to O9 and H19 moves from O5 to O8.", "unstable_mode_per_cm": "709i", "that_mode_mostly_changes": ["O9–H17", "O8–H17"], "free_energy_at_25_C_kJ_per_mol": {"ωB97M-V": 31.5, "PBE0-D3(BJ)": 22.7, "r²SCAN-D4": 4.5, "LC-ωPBE-D3(BJ)": 24.5, "CCSD(T)": 43.3, "ωB97M-V in C-PCM": 38.9}, "energy_without_thermal_terms_by_ωB97M-V_kJ_per_mol": -32.0, "centre": "Si2", "centre's_charge": 1.28, "centre's_neighbours": [{"atoms": "Si2–H4", "group": "H, which leaves", "length_ang": 1.492, "bond_order": 0.78, "charge": -0.25}, {"atoms": "Si2–N1", "group": "NH₃", "length_ang": 2.003, "bond_order": 0.42, "charge": -0.75, "hydrogen_bonds_accepted": 0, "angle_from_the_leaving_atom": 90}, {"atoms": "Si2–N3", "group": "NH₃", "length_ang": 2.002, "bond_order": 0.42, "charge": -0.76, "hydrogen_bonds_accepted": 0, "angle_from_the_leaving_atom": 90}, {"atoms": "Si2–O5", "group": "OH(O)", "length_ang": 2.056, "bond_order": 0.32, "charge": -0.4, "hydrogen_bonds_accepted": 0, "angle_from_the_leaving_atom": 79}, {"atoms": "Si2–O7", "group": "OH", "length_ang": 1.718, "bond_order": 0.63, "charge": -0.96, "hydrogen_bonds_accepted": 0, "angle_from_the_leaving_atom": 96}, {"atoms": "Si2–H12", "group": "H", "length_ang": 1.49, "bond_order": 0.79, "charge": -0.26, "angle_from_the_leaving_atom": 164}], "other_changing_bonds": [{"atoms": "O5–H19", "length_ang": 1.076, "bond_order": 0.58}, {"atoms": "O6–H16", "length_ang": 1.035, "bond_order": 0.65}, {"atoms": "O8–H17", "length_ang": 1.141, "bond_order": 0.5}, {"atoms": "O8–H19", "length_ang": 1.418, "bond_order": 0.27}, {"atoms": "O9–H16", "length_ang": 1.54, "bond_order": 0.2}, {"atoms": "O9–H17", "length_ang": 1.301, "bond_order": 0.36}]}, {"point": "intermediate 4", "what": "an adduct", "molecules": "SiH₁₀N₂O₃ + 2 H₂O", "free_energy_at_25_C_kJ_per_mol": {"ωB97M-V": -38.5, "PBE0-D3(BJ)": -37.9, "r²SCAN-D4": -50.1, "LC-ωPBE-D3(BJ)": -40.3, "CCSD(T)": -33.8, "ωB97M-V in C-PCM": -34.0}, "energy_without_thermal_terms_by_ωB97M-V_kJ_per_mol": -107.4, "centre": "Si2", "centre's_charge": 1.26, "centre's_neighbours": [{"atoms": "Si2–H4", "group": "H, which leaves", "length_ang": 1.506, "bond_order": 0.76, "charge": -0.27}, {"atoms": "Si2–N1", "group": "NH₃", "length_ang": 2.068, "bond_order": 0.39, "charge": -0.76, "hydrogen_bonds_accepted": 0, "angle_from_the_leaving_atom": 88}, {"atoms": "Si2–N3", "group": "NH₃", "length_ang": 2.036, "bond_order": 0.4, "charge": -0.76, "hydrogen_bonds_accepted": 0, "angle_from_the_leaving_atom": 88}, {"atoms": "Si2–O5", "group": "O(O)", "length_ang": 1.799, "bond_order": 0.54, "charge": -0.59, "hydrogen_bonds_accepted": 0, "angle_from_the_leaving_atom": 86}, {"atoms": "Si2–O7", "group": "OH", "length_ang": 1.793, "bond_order": 0.53, "charge": -0.86, "hydrogen_bonds_accepted": 2, "angle_from_the_leaving_atom": 95}, {"atoms": "Si2–H12", "group": "H", "length_ang": 1.495, "bond_order": 0.77, "charge": -0.27, "angle_from_the_leaving_atom": 174}]}, {"point": "saddle 5", "what": "Between the two ends of its descents, H4–O5 forms, Si2–H4 breaks and O5–O6 breaks.", "unstable_mode_per_cm": "707i", "that_mode_mostly_changes": ["H4–O5"], "free_energy_at_25_C_kJ_per_mol": {"ωB97M-V": 21.0, "PBE0-D3(BJ)": 5.2, "r²SCAN-D4": -35.1, "LC-ωPBE-D3(BJ)": 38.2, "CCSD(T)": 13.2, "ωB97M-V in C-PCM": 21.8}, "energy_without_thermal_terms_by_ωB97M-V_kJ_per_mol": -45.6, "centre": "Si2", "centre's_charge": 1.36, "centre's_neighbours": [{"atoms": "Si2–H4", "group": "H, which leaves", "length_ang": 1.602, "bond_order": 0.54, "charge": -0.17}, {"atoms": "Si2–N1", "group": "NH₃", "length_ang": 2.002, "bond_order": 0.42, "charge": -0.76, "hydrogen_bonds_accepted": 0, "angle_from_the_leaving_atom": 90}, {"atoms": "Si2–N3", "group": "NH₃", "length_ang": 2.002, "bond_order": 0.42, "charge": -0.76, "hydrogen_bonds_accepted": 0, "angle_from_the_leaving_atom": 90}, {"atoms": "Si2–O5", "group": "O(O)", "length_ang": 1.741, "bond_order": 0.56, "charge": -0.59, "hydrogen_bonds_accepted": 0, "angle_from_the_leaving_atom": 61}, {"atoms": "Si2–O7", "group": "OH", "length_ang": 1.707, "bond_order": 0.63, "charge": -0.95, "hydrogen_bonds_accepted": 0, "angle_from_the_leaving_atom": 164}, {"atoms": "Si2–H12", "group": "H", "length_ang": 1.502, "bond_order": 0.79, "charge": -0.26, "angle_from_the_leaving_atom": 97}], "other_changing_bonds": [{"atoms": "H4–O5", "length_ang": 1.71, "bond_order": 0.23}, {"atoms": "O5–O6", "length_ang": 1.726, "bond_order": 0.68}]}, {"point": "the products' complex", "molecules": "SiH₈N₂O₂ + 3 H₂O", "free_energy_at_25_C_kJ_per_mol": {"ωB97M-V": -470.1, "PBE0-D3(BJ)": -468.2, "r²SCAN-D4": -480.4, "LC-ωPBE-D3(BJ)": -476.9, "CCSD(T)": -479.3, "ωB97M-V in C-PCM": -457.7}, "energy_without_thermal_terms_by_ωB97M-V_kJ_per_mol": -533.6, "centre": "Si2", "centre's_charge": 1.57, "centre's_neighbours": [{"atoms": "Si2–H4", "group": "H(O), which leaves", "length_ang": 2.296, "bond_order": 0, "charge": 0.41}, {"atoms": "Si2–N1", "group": "NH₃", "length_ang": 2.034, "bond_order": 0.4, "charge": -0.76, "hydrogen_bonds_accepted": 0}, {"atoms": "Si2–N3", "group": "NH₃", "length_ang": 1.991, "bond_order": 0.41, "charge": -0.76, "hydrogen_bonds_accepted": 0}, {"atoms": "Si2–O5", "group": "OH", "length_ang": 1.676, "bond_order": 0.7, "charge": -0.92, "hydrogen_bonds_accepted": 0}, {"atoms": "Si2–O7", "group": "O", "length_ang": 1.604, "bond_order": 0.9, "charge": -1.05, "hydrogen_bonds_accepted": 3}, {"atoms": "Si2–H12", "group": "H", "length_ang": 1.484, "bond_order": 0.8, "charge": -0.25}], "imaginary_modes_counted_as_real_per_cm": ["35i"]}], "barrier": {"at_25_C_kJ_per_mol": {"ωB97M-V": 66.7, "PBE0-D3(BJ)": 67.6, "r²SCAN-D4": 64.5, "LC-ωPBE-D3(BJ)": 78.5, "CCSD(T)": 76.6, "ωB97M-V in C-PCM": 70.3}, "range_over_the_methods_kJ_per_mol": 14.0, "that_range_as_percent_of_ωB97M-V's_barrier": 21, "by_ωB97M-V_it_runs": "from the separate reactants to saddle 1", "its_parts_by_ωB97M-V_kJ_per_mol": {"energy_in_a_vacuum": -4.0, "the_continuum": 14.5, "zero_point_energy": 3.3, "thermal_enthalpy": -5.4, "minus_T_times_entropy": 58.3}, "the_same_rise_by_the_structures'_B3LYP-D4_kJ_per_mol": 57.3}, "rates": [{"celsius": 25, "barrier_by_ωB97M-V_kJ_per_mol": 66.7, "log10_of_the_rate_per_second_with_1_mol_per_L_of_etchant": {"ωB97M-V": 1.1, "PBE0-D3(BJ)": 0.9, "r²SCAN-D4": 1.5, "LC-ωPBE-D3(BJ)": -1.0, "CCSD(T)": -0.6, "ωB97M-V in C-PCM": 0.5}, "log10_of_the_dilute_rate_constant_from_the_separate_reactants_by_ωB97M-V_L_per_mol_s": 1.1}, {"celsius": 80, "barrier_by_ωB97M-V_kJ_per_mol": 77.7, "log10_of_the_rate_per_second_with_1_mol_per_L_of_etchant": {"ωB97M-V": 1.4, "PBE0-D3(BJ)": 2.6, "r²SCAN-D4": 3.1, "LC-ωPBE-D3(BJ)": 1.2, "CCSD(T)": -0.1, "ωB97M-V in C-PCM": 0.9}}], "another_path": {"mechanism": "oxidation in several steps", "points": ["the reactants' complex", "saddle 1", "intermediate 1", "saddle 2", "intermediate 2", {"point": "saddle 6", "what": "Between the two ends of its descents, Si2–O5 forms and H15 moves from O5 to N3.", "unstable_mode_per_cm": "103i", "that_mode_mostly_changes": ["Si2–O5", "O5–H15"], "free_energy_at_25_C_kJ_per_mol": {"ωB97M-V": 45.5, "PBE0-D3(BJ)": 40.6, "r²SCAN-D4": 28.1, "LC-ωPBE-D3(BJ)": 43.0, "CCSD(T)": 51.8, "ωB97M-V in C-PCM": 53.5}, "energy_without_thermal_terms_by_ωB97M-V_kJ_per_mol": -26.8, "centre": "Si2", "centre's_charge": 1.27, "centre's_neighbours": [{"atoms": "Si2–H4", "group": "H, which leaves", "length_ang": 1.483, "bond_order": 0.87, "charge": -0.21}, {"atoms": "Si2–N1", "group": "NH₃", "length_ang": 1.929, "bond_order": 0.5, "charge": -0.77, "hydrogen_bonds_accepted": 0, "angle_from_the_leaving_atom": 99}, {"atoms": "Si2–N3", "group": "NH₃", "length_ang": 1.951, "bond_order": 0.49, "charge": -0.78, "hydrogen_bonds_accepted": 0, "angle_from_the_leaving_atom": 99}, {"atoms": "Si2–O5", "group": "O(O)", "length_ang": 3.062, "bond_order": 0.04, "charge": -0.64, "hydrogen_bonds_accepted": 2, "angle_from_the_leaving_atom": 158}, {"atoms": "Si2–O7", "group": "OH", "length_ang": 1.713, "bond_order": 0.66, "charge": -0.94, "hydrogen_bonds_accepted": 0, "angle_from_the_leaving_atom": 109}, {"atoms": "Si2–H12", "group": "H", "length_ang": 1.502, "bond_order": 0.84, "charge": -0.23, "angle_from_the_leaving_atom": 108}], "other_changing_bonds": [{"atoms": "O5–H15", "length_ang": 1.762, "bond_order": 0.1}]}, "intermediate 4", "saddle 5", "the products' complex"], "barrier_at_25_C_kJ_per_mol": {"ωB97M-V": 66.7, "PBE0-D3(BJ)": 67.4, "r²SCAN-D4": 65.8, "LC-ωPBE-D3(BJ)": 78.5, "CCSD(T)": 76.6, "ωB97M-V in C-PCM": 70.8}}, "other_minima": [{"point": "intermediate 5", "what": "an adduct", "molecules": "SiH₈N₂O + H₂O₂ + 2 H₂O", "free_energy_at_25_C_kJ_per_mol": {"ωB97M-V": -21.1, "PBE0-D3(BJ)": -26.9, "r²SCAN-D4": -37.7, "LC-ωPBE-D3(BJ)": -25.5, "CCSD(T)": -18.4, "ωB97M-V in C-PCM": -17.3}, "energy_without_thermal_terms_by_ωB97M-V_kJ_per_mol": -88.5, "centre": "Si2", "centre's_charge": 1.27, "centre's_neighbours": [{"atoms": "Si2–H4", "group": "H, which leaves", "length_ang": 1.487, "bond_order": 0.84, "charge": -0.23}, {"atoms": "Si2–N1", "group": "NH₃", "length_ang": 2.031, "bond_order": 0.41, "charge": -0.76, "hydrogen_bonds_accepted": 0, "angle_from_the_leaving_atom": 88}, {"atoms": "Si2–N3", "group": "NH₃", "length_ang": 2.025, "bond_order": 0.41, "charge": -0.76, "hydrogen_bonds_accepted": 0, "angle_from_the_leaving_atom": 88}, {"atoms": "Si2–O7", "group": "O", "length_ang": 1.616, "bond_order": 0.88, "charge": -1.03, "hydrogen_bonds_accepted": 3, "angle_from_the_leaving_atom": 121}, {"atoms": "Si2–H12", "group": "H", "length_ang": 1.486, "bond_order": 0.85, "charge": -0.22, "angle_from_the_leaving_atom": 116}]}], "ways_into_side_wells": [{"from": "intermediate 2", "to": "intermediate 5", "point": "saddle 7", "what": "Between the two ends of its descents, H11 moves from O9 to N1 and H18 moves from O7 to O9.", "unstable_mode_per_cm": "1084i", "that_mode_mostly_changes": ["O9–H11", "N1–H11"], "free_energy_at_25_C_kJ_per_mol": {"ωB97M-V": 27.1, "PBE0-D3(BJ)": 15.5, "r²SCAN-D4": 6.2, "LC-ωPBE-D3(BJ)": 19.7, "CCSD(T)": 32.9, "ωB97M-V in C-PCM": 32.5}, "energy_without_thermal_terms_by_ωB97M-V_kJ_per_mol": -31.3, "centre": "Si2", "centre's_charge": 1.28, "centre's_neighbours": [{"atoms": "Si2–H4", "group": "H, which leaves", "length_ang": 1.485, "bond_order": 0.85, "charge": -0.23}, {"atoms": "Si2–N1", "group": "NH₃", "length_ang": 1.897, "bond_order": 0.56, "charge": -0.89, "hydrogen_bonds_accepted": 0, "angle_from_the_leaving_atom": 93}, {"atoms": "Si2–N3", "group": "NH₃", "length_ang": 2.05, "bond_order": 0.4, "charge": -0.77, "hydrogen_bonds_accepted": 0, "angle_from_the_leaving_atom": 86}, {"atoms": "Si2–O7", "group": "OH", "length_ang": 1.684, "bond_order": 0.71, "charge": -0.9, "hydrogen_bonds_accepted": 1, "angle_from_the_leaving_atom": 120}, {"atoms": "Si2–H12", "group": "H", "length_ang": 1.484, "bond_order": 0.86, "charge": -0.22, "angle_from_the_leaving_atom": 119}], "other_changing_bonds": [{"atoms": "N1–H11", "length_ang": 1.269, "bond_order": 0.47}, {"atoms": "O9–H11", "length_ang": 1.247, "bond_order": 0.4}, {"atoms": "O9–H18", "length_ang": 1.673, "bond_order": 0.14}]}], "net_reaction": {"about": "That bond's reaction with the neutral reagent, between separate molecules in the continuum with no explicit water, each at 1 mol/L but for water, which is pure. The path's own products may differ from these, as by taking up water. Against eight measured equilibria, ωB97M-V's net reactions are 28 kJ/mol (109%) too favourable for the four in which HF replaces a borate's OH, and 6 (47%) off on average for the rest.", "smiles": "N[SiH2]N + OO >> N[SiH](N)O + O", "free_energy_at_25_C_kJ_per_mol": {"ωB97M-V": -446.3, "PBE0-D3(BJ)": -439.6, "r²SCAN-D4": -444.1, "LC-ωPBE-D3(BJ)": -446.9, "CCSD(T)": -458.1, "ωB97M-V in C-PCM": -443.2}, "energy_without_thermal_terms_by_ωB97M-V_kJ_per_mol": -464.7}, "other_saddles_or_held_points": {"about": "These are the structures' own B3LYP-D4 energies, with no thermal terms, above the reactants' complex. None is on the paths above.", "list": [{"between": ["an adduct", "an adduct"], "is_a_saddle": true, "energy_kJ_per_mol": 7.9, "changing_bonds_ang": ["Si–O 2.55"]}, {"between": ["intermediate 4", "an adduct"], "is_a_saddle": true, "energy_kJ_per_mol": 19.8, "changing_bonds_ang": ["Si–O 2.08", "O–H 1.08", "O–H 1.16", "O–H 1.41", "O–H 1.28"]}, {"between": ["intermediate 5", "an adduct"], "is_a_saddle": true, "energy_kJ_per_mol": 30.6, "changing_bonds_ang": ["Si–O 2.40", "O–H 1.04", "O–H 1.04", "O–H 1.52", "O–H 1.51"]}, {"between": ["the reactants' complex", "the products' complex"], "is_a_saddle": true, "energy_kJ_per_mol": 126.7, "changing_bonds_ang": ["Si–H 1.61", "Si–O 2.87", "H–O 1.34", "O–O 1.83"]}]}, "starts_in_the_search": 9325, "series": ["Si–H, with H or NH₂ on the centre, in which what changes is the number of NH₂ groups on the centre", "SiH(NH₂)₂–H with each etchant"], "structures_ang": {"the separate cluster": ["N -1.039 0.898 0.660", "Si 0.173 -0.319 0.486", "N 0.903 -0.648 -1.043", "H -0.781 1.881 0.574", "H -1.966 0.746 0.262", "H -0.469 -1.587 0.908", "H 1.283 0.085 1.382", "H 1.544 0.032 -1.451", "H 0.352 -1.090 -1.779"], "the reactants' complex": ["N 0.328 -1.376 1.248", "Si -1.000 -0.735 2.174", "N -1.530 0.684 1.334", "H -0.659 -0.286 3.548", "O -1.269 -0.609 -1.632", "O -0.284 -1.640 -1.411", "O 0.717 2.203 0.563", "O 0.393 1.467 -2.073", "O 2.057 -0.726 -2.648", "H 1.164 -0.788 1.200", "H 0.620 -2.323 1.503", "H -1.981 -1.847 2.257", "H -1.899 0.531 0.392", "H -2.154 1.312 1.844", "H -0.705 0.199 -1.815", "H -0.082 -1.556 -0.422", "H 0.551 3.139 0.752", "H -0.086 1.721 0.902", "H 0.575 1.789 -1.157", "H 1.150 0.884 -2.297", "H 2.805 -0.877 -2.050", "H 1.290 -1.165 -2.212"], "saddle 1": ["N -0.267 -0.729 2.154", "Si -0.212 0.800 1.126", "N 1.355 0.544 0.420", "H -1.415 0.512 0.332", "O -0.128 -1.504 -1.739", "O 1.302 -1.297 -1.650", "O -0.203 2.573 -0.427", "O -0.901 1.009 -2.525", "O -0.623 -2.592 0.466", "H -0.396 -1.647 1.416", "H -1.076 -0.742 2.785", "H -0.372 1.893 2.106", "H 1.801 1.366 0.014", "H 2.031 0.068 1.022", "H 0.558 -0.886 2.742", "H 1.365 -0.598 -0.932", "H -0.919 3.202 -0.245", "H -0.676 0.086 -2.238", "H -0.467 2.110 -1.268", "H -0.402 1.146 -3.344", "H -0.002 -3.321 0.608", "H -0.353 -1.992 -0.823"], "intermediate 1": ["N -0.212 -0.588 2.288", "Si -0.230 0.903 1.030", "N 1.360 0.517 0.446", "H -1.447 0.340 0.416", "O -0.159 -1.323 -1.965", "O 1.293 -1.176 -1.826", "O -0.280 2.308 -0.361", "O -0.817 1.043 -2.484", "O -0.655 -2.605 0.262", "H -0.264 -1.466 1.732", "H -1.039 -0.571 2.894", "H -0.442 1.935 2.067", "H 1.885 1.278 0.015", "H 1.979 -0.016 1.056", "H 0.606 -0.642 2.905", "H 1.361 -0.597 -1.022", "H -0.958 2.988 -0.210", "H -0.557 0.032 -2.289", "H -0.494 1.867 -1.284", "H -0.293 1.314 -3.253", "H -0.145 -3.425 0.199", "H -0.490 -2.120 -0.616"], "saddle 2": ["N -0.210 -0.565 2.302", "Si -0.238 0.915 1.009", "N 1.357 0.509 0.443", "H -1.456 0.318 0.426", "O -0.157 -1.281 -1.984", "O 1.293 -1.153 -1.837", "O -0.293 2.268 -0.377", "O -0.804 1.039 -2.461", "O -0.658 -2.599 0.258", "H -0.256 -1.451 1.762", "H -1.039 -0.542 2.906", "H -0.451 1.946 2.049", "H 1.888 1.265 0.012", "H 1.968 -0.019 1.064", "H 0.607 -0.604 2.922", "H 1.363 -0.591 -1.018", "H -0.970 2.949 -0.234", "H -0.525 -0.021 -2.269", "H -0.509 1.798 -1.330", "H -0.271 1.336 -3.214", "H -0.135 -3.410 0.181", "H -0.502 -2.105 -0.608"], "intermediate 2": ["N -0.295 -0.612 2.272", "Si -0.223 1.036 1.011", "N 1.340 0.430 0.457", "H -1.488 0.472 0.480", "O -0.194 -1.239 -2.042", "O 1.221 -1.033 -1.846", "O -0.308 2.354 -0.158", "O -0.937 1.281 -2.544", "O -0.835 -2.729 0.226", "H -0.379 -1.476 1.711", "H -1.131 -0.559 2.860", "H -0.279 1.869 2.243", "H 1.949 1.144 0.055", "H 1.893 -0.132 1.105", "H 0.503 -0.718 2.906", "H 1.254 -0.537 -0.961", "H -0.673 1.760 -1.710", "H -0.524 -0.320 -2.271", "H 0.390 3.025 -0.115", "H -0.384 1.660 -3.244", "H -0.238 -3.487 0.145", "H -0.664 -2.190 -0.580"], "saddle 3": ["N 1.539 -0.215 -0.022", "Si 0.252 -0.325 -1.499", "N -0.189 -2.027 -0.738", "H -1.024 -0.383 -2.292", "O -1.711 0.022 0.394", "O -1.564 -1.096 1.335", "O 0.231 1.391 -1.373", "O 0.276 0.286 2.633", "O 0.191 2.699 1.099", "H 2.148 -1.039 0.027", "H 2.157 0.589 -0.169", "H 1.298 -0.722 -2.478", "H -0.817 -2.541 -1.364", "H 0.606 -2.642 -0.539", "H 1.129 -0.093 0.924", "H -0.720 -1.865 0.184", "H -0.494 1.783 -1.883", "H -0.459 -0.274 2.233", "H 0.174 2.275 0.209", "H 0.158 1.174 2.235", "H -0.644 3.188 1.154", "H -2.539 -0.186 -0.071"], "intermediate 3": ["N -0.793 -1.460 0.317", "Si 0.947 -0.763 -0.396", "N 2.599 0.112 -1.123", "H 1.442 -0.530 0.995", "O 0.275 1.118 -0.099", "O -0.734 1.692 -0.991", "O 1.626 -2.343 -0.529", "O -1.021 1.350 2.242", "O -2.819 0.876 0.261", "H -0.705 -1.782 1.286", "H -1.565 -0.782 0.296", "H 0.320 -0.644 -1.744", "H 2.499 1.130 -1.183", "H 2.824 -0.225 -2.064", "H 3.418 -0.075 -0.536", "H -2.059 1.251 -0.325", "H -1.856 1.247 1.723", "H 1.463 -2.777 -1.379", "H -0.088 1.255 0.823", "H -1.060 2.242 2.620", "H -1.098 -2.269 -0.232", "H -3.617 1.379 0.040"], "saddle 4": ["N -0.836 -1.471 0.262", "Si 0.922 -0.781 -0.406", "N 2.579 0.120 -1.074", "H 1.380 -0.556 0.996", "O 0.214 1.117 -0.056", "O -0.767 1.659 -0.970", "O 1.594 -2.354 -0.562", "O -1.017 1.364 2.082", "O -2.848 1.360 0.489", "H -0.750 -1.911 1.184", "H -1.548 -0.738 0.347", "H 0.311 -0.609 -1.754", "H 2.486 1.141 -1.076", "H 2.808 -0.161 -2.033", "H 3.395 -0.105 -0.496", "H -1.665 1.473 -0.489", "H -1.962 1.356 1.442", "H 1.446 -2.774 -1.422", "H -0.208 1.265 0.923", "H -0.950 2.241 2.487", "H -1.216 -2.181 -0.371", "H -3.371 0.545 0.497"], "intermediate 4": ["N 0.586 -2.341 1.036", "Si -0.276 -0.655 0.206", "N 0.639 -1.308 -1.491", "H -1.459 -1.509 -0.169", "O -1.153 -0.356 1.749", "O -0.455 0.486 2.712", "O -0.856 0.800 -0.667", "O -1.000 2.737 1.210", "O 0.905 2.084 -2.290", "H 0.172 -3.219 0.705", "H 1.597 -2.408 0.885", "H 0.976 0.062 0.596", "H 1.659 -1.198 -1.463", "H 0.311 -0.762 -2.293", "H 0.449 -2.292 -1.707", "H -1.728 0.685 -1.073", "H -0.601 1.389 2.333", "H -0.956 2.109 0.439", "H 0.759 3.031 -2.155", "H -0.252 3.341 1.088", "H 0.440 -2.314 2.049", "H 0.243 1.639 -1.700"], "saddle 5": ["N -1.756 -1.294 0.926", "Si 0.051 -0.450 1.101", "N 1.860 0.362 1.378", "H -0.596 0.723 1.979", "O -0.507 0.987 0.292", "O -0.305 1.016 -1.422", "O 0.644 -1.392 -0.192", "O -2.430 -0.614 -1.945", "O 2.381 1.501 -1.371", "H -1.710 -2.307 1.060", "H -2.426 -0.932 1.611", "H 0.337 -1.385 2.241", "H 1.877 1.021 2.161", "H 2.175 0.871 0.538", "H 2.564 -0.354 1.576", "H -0.695 1.893 -1.576", "H -1.635 -0.031 -1.840", "H 0.548 -0.974 -1.061", "H 2.509 2.457 -1.458", "H -2.136 -1.333 -2.525", "H -2.155 -1.131 -0.012", "H 1.403 1.365 -1.462"], "the products' complex": ["N 1.709 1.372 0.305", "Si -0.234 0.880 0.651", "N -2.132 0.564 1.165", "H -0.103 2.903 -0.427", "O -0.756 2.337 0.006", "O 0.858 -0.207 -2.705", "O -0.125 -0.444 -0.247", "O -1.999 -2.259 -0.581", "O 1.874 -2.139 0.206", "H 1.927 1.483 -0.691", "H 2.019 2.225 0.781", "H 0.110 0.874 2.095", "H -2.501 1.294 1.781", "H -2.232 -0.326 1.662", "H -2.754 0.517 0.352", "H 1.657 -0.753 -2.709", "H -1.282 -1.563 -0.455", "H 0.492 -0.301 -1.777", "H 1.112 -1.504 0.067", "H -1.591 -2.940 -1.133", "H 2.307 0.611 0.643", "H 1.646 -2.627 1.011"], "saddle 6": ["N -0.575 1.536 -0.937", "Si -1.343 -0.230 -1.042", "N -2.320 0.337 0.549", "H -2.384 0.039 -2.064", "O 0.136 -0.042 1.633", "O 0.933 1.175 1.405", "O 0.116 -0.644 -1.837", "O 3.200 -0.004 0.233", "O 1.555 -2.076 0.901", "H 0.060 1.598 -0.106", "H -1.260 2.295 -0.857", "H -1.556 -1.622 -0.522", "H -3.047 -0.338 0.802", "H -2.743 1.271 0.559", "H -1.556 0.295 1.271", "H 1.774 0.831 1.018", "H 0.969 -1.299 1.220", "H 0.288 -1.596 -1.825", "H 3.168 0.133 -0.726", "H 2.739 -0.868 0.383", "H -0.004 1.733 -1.764", "H 1.850 -2.526 1.706"], "intermediate 5": ["N -1.499 -1.371 -1.568", "Si -1.205 0.282 -0.426", "N -1.130 1.960 0.706", "H -2.171 -0.283 0.552", "O 1.399 1.256 2.361", "O 2.007 1.451 1.059", "O 0.381 0.005 -0.294", "O 1.025 -1.428 1.876", "O 1.807 -1.358 -2.053", "H -2.482 -1.493 -1.833", "H -1.214 -2.225 -1.078", "H -1.784 1.093 -1.529", "H -0.619 1.796 1.583", "H -2.062 2.308 0.948", "H -0.643 2.726 0.228", "H 1.359 0.945 0.442", "H 1.358 0.268 2.430", "H 1.271 -0.824 -1.394", "H 0.769 -1.026 0.997", "H 1.824 -1.946 1.698", "H -0.957 -1.339 -2.438", "H 2.567 -0.798 -2.267"], "saddle 7": ["N 1.331 -1.218 1.450", "Si 0.049 0.174 1.320", "N -1.325 1.683 1.114", "H 1.042 1.163 0.828", "O -1.237 1.634 -1.941", "O -2.013 0.416 -1.942", "O -0.915 -0.674 0.231", "O 1.195 0.500 -2.398", "O 0.622 -2.738 -0.402", "H 2.293 -0.870 1.399", "H 1.110 -2.036 0.507", "H -0.312 0.160 2.759", "H -2.274 1.403 1.383", "H -1.076 2.490 1.693", "H -1.366 2.001 0.136", "H -0.323 1.303 -2.155", "H 1.152 -2.593 -1.199", "H -0.472 -1.502 -0.124", "H 1.853 0.893 -1.803", "H 1.093 -0.410 -2.075", "H 1.265 -1.744 2.326", "H -1.694 -0.033 -1.107"]}, "run_times": ["search by a learned potential (OrbMol-v2) plus a model of solvation, 4 runs (13 to 22 atoms): 121 to 1,140 s each on 16 vCPUs (AMD EPYC, Intel Xeon).", "convergence of saddles, with the descents to their ends, by B3LYP-D4 in C-PCM water, in PySCF, 22 runs (22 atoms): 33 to 527 s each on 8 vCPUs (AMD EPYC, Intel Xeon).", "relaxation of the lowest candidates by B3LYP-D4 in C-PCM water, in PySCF, 11 runs (22 atoms): 32 to 276 s each on 8 vCPUs (AMD EPYC, Intel Xeon).", "vibrations by B3LYP-D4 in C-PCM water, in PySCF, 14 runs (22 atoms): 253 to 501 s each on 16 vCPUs (AMD EPYC, Intel Xeon).", "def2-TZVPD single points in PySCF, in four functionals in SMD water, and in ωB97M-V also in C-PCM and a vacuum, 21 runs (3 to 22 atoms): 18 to 611 s each on 4 vCPUs (AMD EPYC, Intel Xeon).", "relaxed scan of a bond by B3LYP-D4 in C-PCM water, in PySCF (22 atoms): 291 s on 8 vCPUs (AMD EPYC).", "search by a learned potential (OrbMol-v2) plus a model of solvation, 4 runs (3 to 10 atoms): 10 to 241 s each on 4 vCPUs (AMD EPYC).", "relaxation of the lowest candidates by B3LYP-D4 in C-PCM water, in PySCF, 5 runs (3 to 13 atoms): 17 to 130 s each on 4 vCPUs (AMD EPYC).", "vibrations by B3LYP-D4 in C-PCM water, in PySCF, 5 runs (3 to 13 atoms): 7 to 184 s each on 4 vCPUs (AMD EPYC, Intel Xeon)."]}